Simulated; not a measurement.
{"formula": "Ru", "space_group": "P6_3/mmc", "property": "relaxed structure and ground state", "method": {"name": "vdW-DF2", "program": "VASP 6.6.1", "in_general": "The crystal is relaxed with density functional theory in VASP, a plane-wave PAW code, using vdW-DF2, a nonlocal van der Waals functional, with spin. DFT starts from a learned potential's guess (PET-MAD or PET-OMat) where that lies near the starting structure, and from the starting structure too where the guess goes far. A few collinear magnetic orders are tried wherever a moment survives, and the relaxation keeps the starting symmetry unless such an order lowers it. All this is at 0 K, for perfectly ordered crystals, without zero-point energy, spin–orbit coupling or a Hubbard U. VASP gives the energies, forces and stresses, and our own optimiser moves the atoms and the cell, with the stress corrected for the finite cutoff."}, "structure": {"cell": {"a": 2.793, "c": 4.4}, "sites": [["Ru", "2c", "1/3", "2/3", 0.25]], "relaxed_in": "vdW-DF2", "starting_structure": "a measured one from the Crystallography Open Database", "before_relaxation": {"space_group": "P6_3/mmc", "cell": {"a": 2.706, "c": 4.282}, "sites": [["Ru", "2c", "1/3", "2/3", 0.25]]}}, "values": {"volume_Å3_per_atom": 14.86, "density_g_per_cm3": 11.29, "formation_energy_eV_per_atom": 0.0, "band_gap_eV": 0.0, "magnetic_order": "none"}, "measured": ["Measured at an unlisted temperature: a = 2.706 Å and c = 4.282 Å (Zapiski Vserossijskogo Mineralogicheskogo Obshchestva 127, 41, 1998; COD 9017842). The relaxed volume is 9.5% larger."], "notes_on_the_results": {"notes": ["Relaxed Ru: space group P6_3/mmc, 2 atoms in the primitive cell, 14.86 Å³ per atom, 11.29 g/cm³", "Neighbours: Ru has 12 Ru (6 at 2.73 and 6 at 2.79 Å) [anticuboctahedron].", "Formation energy: 0.000 eV per atom, from hcp Ru (space group P6_3/mmc).", "Magnetism: no moments. No lower state came from starting with parallel or opposed spins.", "Band gap (vdW-DF2): none, so it is a metal. The density of states at the Fermi level, averaged over about 0.1 eV, is 0.96 per eV per atom."]}, "run_times": {"this_calculation": ["VASP, vdW-DF2 single point, 6 runs (light settings): from 18 s (2 atoms, 245 k-points, spin-polarised) to 70 s (4 atoms, 882 k-points, spin-polarised) on 16 vCPUs, summing to 3.4 min.", "The learned potential PET-OMat, finite-difference Hessian to precondition DFT's relaxation, 2 runs (2 atoms): 9 to 10 s each on 4 vCPUs (AMD EPYC).", "VASP, vdW-DF2 relaxation, 2 runs (2 atoms, 3 steps): 58 s (1,764 k-points) and 86 s (4,332 k-points) on 16 vCPUs.", "VASP, vdW-DF2 single point with band energies (2 atoms, 1,764 k-points, bands at 300 k-points): 36 s on 16 vCPUs (Intel Xeon).", "Together these used 1.7 vCPU-hours."]}}